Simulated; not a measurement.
{"formula": "Rh3PdGe4", "space_group": "Pm", "property": "plasma frequency and Fermi velocity", "method": {"name": "r²SCAN", "program": "The DFT code and BoltzTraP2 26.3.1", "known_error": "In our tests on 28 metals, its plasma frequencies missed the measured ones by 13% in the median and were mostly too high, most of all in the magnets Fe and FeSn, at 1.7 and 2.6 times the measured."}, "notes": ["BoltzTraP2 interpolated the bands from 1220 irreducible k-points. The sums over the Fermi surface are at 300 K, without spin–orbit coupling. The plasma frequency is Drude's, unscreened. All electrons are taken to have one mean free path λ, which isn't calculated. Correlations that make electrons heavier are left out."], "structure": {"cell": {"a": 5.614, "b": 3.434, "c": 6.375, "beta": 90.32}, "sites": [["Rh", "1a", 0, 0, 0], ["Rh", "1a", 0.5004, 0, 0.0935], ["Rh", "1b", 0.0043, 0.5, 0.5977], ["Pd", "1b", 0.5057, 0.5, 0.4967], ["Ge", "1a", 0.3051, 0, 0.731], ["Ge", "1a", 0.8222, 0, 0.3648], ["Ge", "1b", 0.189, 0.5, 0.2236], ["Ge", "1b", 0.6984, 0.5, 0.8749]], "relaxed_in": "r²SCAN", "starting_structure": "a calculated one from the Open Quantum Materials Database"}, "values": {"plasma_frequency_eV": 3.58, "rms_fermi_velocity_1e5_m_per_s": 5.21, "resistivity_times_mean_free_path_1e-16_ohm_m2": 21.8, "lowest_plasma_frequency_eV": 1.86, "highest_plasma_frequency_eV": 5.26, "resistivity_times_mean_free_path_along_best_axis_1e-16_ohm_m2": 11.1, "resistivity_times_mean_free_path_along_worst_axis_1e-16_ohm_m2": 64.2}, "ground_state": {"method": "r²SCAN", "program": "dft", "energy_above_hull_meV_per_atom": 0, "magnetic_order": "none"}, "notes_on_the_results": {"notes": ["The plasma frequency is 5.26 eV along b, 2.70 at 2° from the normal to the ab plane and 1.86 at 2° from a, with a root mean square of 3.58. On their own k-mesh, these sums have 0.28 states per eV and atom at the Fermi level.", "The resistivity times λ is 11.1 × 10⁻¹⁶ Ω m² along b, 32.0 at 2° from the normal to the ab plane and 64.2 at 2° from a, with a harmonic mean of 21.8."]}, "run_times": {"this_property": ["r²SCAN single point with band energies, 5 runs (8 atoms, 360 k-points): from 13 s (bands at 171 k-points) to 30 s (bands at 1,220 k-points) on 16 vCPUs (AMD EPYC), summing to 1.7 min.", "BoltzTraP2, band interpolation and Boltzmann transport, 3 runs (8 atoms, 4 bands): from 6 s (171 irreducible k-points) to 11 s (1,220 irreducible k-points) on 4 vCPUs (Intel Xeon), summing to 24 s.", "Together these used 28 vCPU-minutes."]}}